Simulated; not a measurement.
{"formula": "ZnGa2Se3S", "space_group": "P1", "property": "Pockels effect", "method": {"name": "r²SCAN perturbation theory for χ⁽²⁾, the Raman tensors, the Born charges and the vibrations at Γ, in a clamped cell at 0 K and at low optical frequency", "program": "The DFT code, with our own scripts for combining those by Veithen, Gonze and Ghosez's formula", "known_error": "In our tests on ten bulk crystals with gaps over 1.5 eV in r²SCAN, a main entry was typically 16% from the measured one and 0.6 to 1.3 times it, but three or four times off against films of AlN and GaN, and other entries were rougher."}, "notes": ["r is in Voigt's notation, with x along a, y along b and z normal to both. Symmetry gives the entries that aren't listed, and all change sign in the inverted crystal.", "Each largest value is over all polarisations of the light and directions of the field. The field's sense, which isn't given, is the one that makes r positive, and its parts' signs follow that.", "A field E changes the refractive index n by −n³rE/2.", "The electrons' and the ions' parts are given for the six largest entries only.", "The remaining notes are on the crystal's structure and ground state.", "The gap in r²SCAN is typically 20 to 30% too narrow, by our tests."], "structure": {"cell": {"a": 5.497, "b": 5.516, "c": 6.636, "alpha": 114.56, "beta": 113.7, "gamma": 90.62}, "sites": [["Zn", "1a", 0, 0, 0], ["Ga", "1a", 0.5117, 0.5116, 0.0023], ["Ga", "1a", 0.7547, 0.2665, 0.51], ["Se", "1a", 0.1374, 0.1189, 0.7362], ["Se", "1a", 0.3802, 0.8766, 0.2702], ["Se", "1a", 0.8995, 0.4077, 0.2699], ["S", "1a", 0.6274, 0.6269, 0.7513]], "relaxed_in": "r²SCAN", "starting_structure": "a calculated one from the Open Quantum Materials Database"}, "values": {"largest_r_pm_per_V": 3.91, "largest_n3r_pm_per_V": 64.2, "largest_n3r_over_the_permittivity_along_the_field_pm_per_V": 6.79, "of_the_largest_r": {"light_polarised": "at θ = 54° from z and φ = 50° from x", "field": "at θ = 52° from z and φ = 48° from x", "electrons_part_pm_per_V": 3.6, "ions_part_pm_per_V": 0.31, "clamped_permittivity_along_the_field": 9.49, "vibrations_that_give_most": [{"frequency_cm-1": 134, "part_pm_per_V": 0.73, "kinetic_energy": "66% on Se and 30% on Ga"}, {"frequency_cm-1": 85, "part_pm_per_V": 0.34, "kinetic_energy": "52% on Se, 28% on Zn and 17% on Ga"}, {"frequency_cm-1": 197, "part_pm_per_V": -0.31, "kinetic_energy": "72% on Se and 19% on Zn"}]}, "r_pm_per_V": {"r41": 3.14, "r52": 3.11, "r63": 3.07, "r51": -0.42, "r43": 0.4, "r23": 0.35, "r13": -0.29, "r42": 0.28, "r22": 0.27, "r32": 0.26, "r31": 0.18, "r53": 0.15, "r11": 0.12, "r12": -0.1, "r61": -0.1, "r33": 0.07, "r21": -0.02, "r62": 0.0}, "electrons_parts_pm_per_V": {"r41": 2.85, "r52": 2.85, "r63": 2.92, "r51": -0.22, "r43": 0.25, "r23": 0.27}, "ions_parts_pm_per_V": {"r41": 0.28, "r52": 0.27, "r63": 0.16, "r51": -0.19, "r43": 0.14, "r23": 0.08}, "refractive_indices_for_light_polarised": {"at θ = 74° from z and φ = −74° from x": 2.52, "at θ = 89° from z and φ = 16° from x": 2.528, "at θ = 16° from z and φ = 108° from x": 2.557}}, "ground_state": {"method": "r²SCAN", "program": "dft", "energy_above_hull_meV_per_atom": 4, "magnetic_order": "none"}, "notes_on_the_results": {"notes": ["The electrons' response keeps r²SCAN's own gap, which is about 2.2 eV on its k-mesh, though a mesh can miss the band edges. The cell is clamped, as above its acoustic resonances, so the part that a piezoelectric strain adds is left out.", "The product n³r is largest for about the same light and field as r.", "The ratio of n³r to the clamped permittivity along the field is largest for about the same light and field as r."]}, "run_times": {"this_property": ["r²SCAN DFPT Raman tensors and χ⁽²⁾ with their ground state (7 atoms, 80 k-points, 294-point k-mesh for the density and further k-points of its own for the field's response): 7.5 min on 16 vCPUs (AMD EPYC).", "r²SCAN DFPT Γ-point phonons, permittivity and Born charges with their ground state (7 atoms, 100 k-points, further k-points of its own for the field's response): 63 s on 16 vCPUs (AMD EPYC).", "Together these used 2.3 vCPU-hours."]}}